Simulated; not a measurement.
{"formula": "Hg2CdSe2S", "space_group": "Cmc2_1", "property": "Seebeck coefficient against doping and temperature", "of": {"carriers": "electrons"}, "method": {"name": "Boltzmann equation at a constant relaxation time, on HSE06's bands with spin–orbit coupling, as our own script fitted them to its levels and r²SCAN's", "program": "The DFT code and BoltzTraP2 26.3.1", "known_error": "In our tests on five undoped semimetals at 300 K, it had the wrong sign in two, and missed the measured coefficients by 8 to 79 μV/K, while it gave another, Fe₂VAl, a false gap of about 1 eV. In later tests with the DFT code on ScAs and WSi₂, whose bands overlap by over 1 eV, it had the right signs, and missed their small coefficients by up to 7 μV/K. In our tests on 16 doped crystals with gaps under 1 eV in r²SCAN, it missed 66 measured coefficients by 20 μV/K in the median, and nine in ten by under 70."}, "notes": ["BoltzTraP2 interpolated the bands from 128 k-points that symmetry leaves distinct, and misses further points near the edges by about 3 meV.", "The undoped values hang on the gap, and the coefficient above all on the assumption that electrons and holes have the same relaxation time. At 300 and 600 K they hold only for a perfect crystal, since a real one's defects can outnumber so few carriers. At 300 K the coefficient can be tens of μV/K off, since the sums count no state over 18 kT from the Fermi level.", "Each mass is that of one parabolic band with as many electrons and the same conductivity or Seebeck coefficient. Those are of the electrons alone, and count the undoped crystal's own among them.", "The values without an axis are for grains of all orientations side by side.", "While one sign of carrier conducts, the coefficient depends on how the relaxation time changes with energy, and not on its length. The second set of values has scattering in proportion to the density of states, which in doped crystals missed measurements by more, nearly always falling short, and sometimes had the wrong sign.", "The highest power factor is sought among the dopings of 10¹⁷ to 10²¹ per cm³ that give the coefficient the carriers' own sign, and leave the Fermi level within 0.5 eV of the gap.", "Doping only moves the Fermi level in the static crystal's bands, which is crude at 10²¹ per cm³. Phonon drag and polarons are left out, and whether the crystal can be so doped or so heated isn't calculated."], "caution": "Some of these results are doubtful; see the notes after them.", "structure": {"cell": {"a": 12.823, "b": 7.397, "c": 6.99}, "sites": [["Hg", "8b", 0.1622, 0.1732, 0], ["Cd", "4a", 0, 0.3433, 0.4815], ["Se", "8b", 0.1637, 0.1685, 0.618], ["S", "4a", 0, 0.3398, 0.1191]], "relaxed_in": "r²SCAN+rVV10", "starting_structure": "a calculated one from the Alexandria database"}, "values": {"net_doping_per_cm3": [1e+18, 1e+19, 1e+20, 1e+21], "seebeck_coefficient_microvolt_per_K": {"300 K": [-151, -48, null, null], "600 K": [-239, -94, null, null], "900 K": [-264, -135, null, null]}, "seebeck_coefficient_with_scattering_by_density_of_states_microvolt_per_K": {"300 K": [-99, -15, null, null], "600 K": [-173, -39, null, null], "900 K": [-208, -66, null, null]}, "seebeck_coefficient_by_axis_microvolt_per_K": {"a": {"300 K": [-151, -48, null, null], "600 K": [-238, -93, null, null], "900 K": [-263, -134, null, null]}, "b": {"300 K": [-150, -48, null, null], "600 K": [-238, -93, null, null], "900 K": [-262, -134, null, null]}, "c": {"300 K": [-152, -49, null, null], "600 K": [-241, -96, null, null], "900 K": [-268, -138, null, null]}}, "conductivity_over_relaxation_time_1e18_per_ohm_m_s": {"300 K": [0.4, 2.9, null, null], "600 K": [0.35, 2.8, null, null], "900 K": [0.38, 2.6, null, null]}, "conductivity_over_relaxation_time_by_axis_1e18_per_ohm_m_s": {"a": {"300 K": [0.4, 2.9, null, null], "600 K": [0.35, 2.8, null, null], "900 K": [0.39, 2.6, null, null]}, "b": {"300 K": [0.4, 2.8, null, null], "600 K": [0.35, 2.7, null, null], "900 K": [0.38, 2.5, null, null]}, "c": {"300 K": [0.39, 2.9, null, null], "600 K": [0.35, 2.8, null, null], "900 K": [0.38, 2.6, null, null]}}, "undoped_seebeck_coefficient_microvolt_per_K": {"300 K": -796, "600 K": -392, "900 K": -261}, "undoped_seebeck_coefficient_with_scattering_by_density_of_states_microvolt_per_K": {"300 K": -889, "600 K": -425, "900 K": -272}, "undoped_seebeck_coefficient_by_axis_microvolt_per_K": {"a": {"300 K": -765, "600 K": -385, "900 K": -259}, "b": {"300 K": -794, "600 K": -387, "900 K": -256}, "c": {"300 K": -830, "600 K": -404, "900 K": -268}}, "undoped_conductivity_over_relaxation_time_1e18_per_ohm_m_s": {"300 K": 3.1e-05, "600 K": 0.018, "900 K": 0.19}, "undoped_conductivity_over_relaxation_time_by_axis_1e18_per_ohm_m_s": {"a": {"300 K": 3.2e-05, "600 K": 0.019, "900 K": 0.19}, "b": {"300 K": 3.1e-05, "600 K": 0.018, "900 K": 0.19}, "c": {"300 K": 3e-05, "600 K": 0.018, "900 K": 0.19}}, "undoped_carriers_of_each_sign_per_cm3": {"300 K": 68000000000000.0, "600 K": 4.6e+16, "900 K": 5.6e+17}, "fermi_level_above_the_conduction_band_bottom_eV": {"300 K": [0.05, 0.22, null, null], "600 K": [0.0, 0.2, null, null], "900 K": [-0.05, 0.18, null, null]}, "conductivity_mass_in_electron_masses": {"300 K": [0.071, 0.097, null, null], "600 K": [0.081, 0.1, null, null], "900 K": [0.093, 0.11, null, null]}, "seebeck_mass_in_electron_masses": {"300 K": [0.062, 0.075, null, null], "600 K": [0.067, 0.078, null, null], "900 K": [0.073, 0.082, null, null]}, "highest_power_factor_over_relaxation_time_1e10_W_per_m_K2_s": {"300 K": 0.91, "600 K": 2.6, "900 K": 4.7}, "doping_at_that_power_factor_per_cm3": {"300 K": 1e+18, "600 K": 5e+18, "900 K": 1e+19}, "seebeck_coefficient_at_that_power_factor_microvolt_per_K": {"300 K": -134, "600 K": -131, "900 K": -125}, "gap_of_these_bands_eV": 0.54}, "ground_state": {"method": "r²SCAN+rVV10", "program": "dft", "energy_above_hull_meV_per_atom": 39, "magnetic_order": "none"}, "notes_on_the_results": {"notes": ["The bands are r²SCAN's, corrected by a fit to HSE06's own levels at 50 k-points. Near the edges the fit misses a point that is left out of it by about 8 meV, on average.", "The bands have a gap of 0.54 eV, against a gap of 0.08 eV in r²SCAN with spin–orbit coupling.", "Within 0.3 eV of their bottom, the conduction bands have minima at Γ (one valley). Near the valence band's top the fit misses one of HSE06's own levels by 34 meV.", "The undoped crystal's own electrons and holes change the coefficient by 10 μV/K or more up to 10¹⁸ per cm³ at 900 K, and the second set's often at heavier doping and lower temperature too. Those values hang on the gap, and on giving electrons and holes the same relaxation time.", "A null Seebeck coefficient at one doping is where the Fermi level would lie over 0.5 eV beyond the gap, which wasn't calculated.", "The remaining notes are on the crystal's structure and ground state.", "In r²SCAN+rVV10, a gap as narrow as this crystal's is often half the real one, or less."]}, "run_times": {"this_property": ["r²SCAN single point, 2 runs (12 atoms): 12 s (36 k-points) and 32 s (120 k-points) on 4 vCPUs (AMD EPYC).", "r²SCAN single point with band energies (12 atoms, 72 k-points, bands at 84 k-points): 37 s on 16 vCPUs (Intel Xeon).", "r²SCAN single point with band energies, 2 runs (12 atoms, 72 k-points, bands at 4 k-points): 15 to 23 s each on 4 vCPUs (AMD EPYC).", "r²SCAN+SOC single point with band energies, 7 runs (12 atoms, 72 k-points): from 23 s (bands at 4 k-points) to 61 s (bands at 62 k-points) on 16 vCPUs, summing to 4.2 min.", "Gaussian-process model of a hybrid's correction to the bands, 4 runs: 1 to 2 s each on 4 vCPUs (Intel Xeon), summing to 6 s.", "HSE06+SOC single point with band energies, 7 runs (12 atoms, 3×3×3 k-mesh, bands at 6 k-points, light settings): 86 s to 2.2 min each on 32 vCPUs (AMD EPYC), summing to 14 min.", "BoltzTraP2, band interpolation and Boltzmann transport (12 atoms, 12 bands, 128 irreducible k-points): 6 s on 4 vCPUs (Intel Xeon).", "BoltzTraP2, band interpolation and search for valleys (12 atoms, 12 bands, 128 irreducible k-points): 6 s on 4 vCPUs (Intel Xeon).", "Together these used 8.8 vCPU-hours."]}}